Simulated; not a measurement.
{"formula": "ZnTa2O6", "space_group": "P321", "property": "Raman spectrum", "method": {"name": "harmonic modes at Γ, from force constants, Born charges and Raman tensors by perturbation theory in r²SCAN, with Placzek's formula for a powder's areas at 532 nm and 300 K, off resonance", "program": "The DFT code, with our own scripts for the modes, their symmetries and their areas", "known_error": "In our tests on 40 insulators, half of 110 measured Raman lines were met within 1.4%, and nine in ten within 7%; the line of largest area was the one that is measured strongest in 8 of 10 crystals (whose spectra we took from memory), and no efficiency was set against a measured one."}, "notes": ["Strongest means of largest area. Widths aren't calculated, and a narrow line may stand taller.", "Only a few kinds of bond are examined in naming a mode's motion, so it may also stretch others.", "Polar modes are given at their transverse frequencies, with only the Raman area that is scattered within about 15 cm⁻¹ of those. Their longitudinal and oblique waves scatter at other frequencies, and are left out of the lines, the total and the shares.", "Stability away from Γ wasn't calculated.", "The values leave out spin–orbit coupling.", "The remaining notes are on the crystal's structure and ground state.", "In a wide-gap oxide of Ti, V, Nb, Ta, Mo or W, the gap in r²SCAN is typically 0 to 15% below the measured edge of absorption, by our tests."], "caution": "Some of these results are doubtful; see the notes after them.", "values": {"lines_allowed_by_symmetry": 38, "strongest_line_cm-1": 677, "strongest_line_percent_of_area": 18, "strongest_line_efficiency_1e-9_per_cm_per_sr": 360, "total_efficiency_1e-9_per_cm_per_sr": 2000, "lines": [{"frequency_cm-1": 99, "symmetry": "A1", "area_percent_of_strongest": 69, "kinetic_energy_and_motion": "Ta 92%"}, {"frequency_cm-1": 103, "symmetry": "E", "area_percent_of_strongest": 4, "kinetic_energy_and_motion": "Ta 59%, Zn 33%"}, {"frequency_cm-1": 112, "symmetry": "E", "area_percent_of_strongest": 9, "kinetic_energy_and_motion": "Ta 62%, Zn 30%"}, {"frequency_cm-1": 127, "symmetry": "A1", "area_percent_of_strongest": "<1", "kinetic_energy_and_motion": "Zn 92%"}, {"frequency_cm-1": 141, "symmetry": "E", "area_percent_of_strongest": 6, "kinetic_energy_and_motion": "Ta 84%"}, {"frequency_cm-1": 147, "symmetry": "E", "area_percent_of_strongest": 7, "kinetic_energy_and_motion": "Ta 87%"}, {"frequency_cm-1": 194, "symmetry": "E", "area_percent_of_strongest": 12, "kinetic_energy_and_motion": "Ta 75%"}, {"frequency_cm-1": 206, "symmetry": "E", "area_percent_of_strongest": 15, "kinetic_energy_and_motion": "Zn 67%, Ta 24%"}, {"frequency_cm-1": 219, "symmetry": "A1", "area_percent_of_strongest": "<1", "kinetic_energy_and_motion": "Ta 86%"}, {"frequency_cm-1": 221, "symmetry": "E", "area_percent_of_strongest": "<1", "kinetic_energy_and_motion": "Zn 55%, Ta 23%, O 22%"}, {"frequency_cm-1": 228, "symmetry": "E", "area_percent_of_strongest": 8, "kinetic_energy_and_motion": "Zn 54%, Ta 26%, O 20%"}, {"frequency_cm-1": 242, "symmetry": "E", "area_percent_of_strongest": 3, "kinetic_energy_and_motion": "O 86%"}, {"frequency_cm-1": 248, "symmetry": "E", "area_percent_of_strongest": 3, "kinetic_energy_and_motion": "O 81%"}, {"frequency_cm-1": 271, "symmetry": "E", "area_percent_of_strongest": 6, "kinetic_energy_and_motion": "O 85%"}, {"frequency_cm-1": 278, "symmetry": "A1", "area_percent_of_strongest": "<1", "kinetic_energy_and_motion": "O 97%"}, {"frequency_cm-1": 290, "symmetry": "E", "area_percent_of_strongest": 6, "kinetic_energy_and_motion": "O 82%"}, {"frequency_cm-1": 345, "symmetry": "E", "area_percent_of_strongest": "<1", "kinetic_energy_and_motion": "O 95%"}, {"frequency_cm-1": 348, "symmetry": "A1", "area_percent_of_strongest": 49, "kinetic_energy_and_motion": "O 97%"}, {"frequency_cm-1": 356, "symmetry": "E", "area_percent_of_strongest": 11, "kinetic_energy_and_motion": "O 92%"}, {"frequency_cm-1": 378, "symmetry": "E", "area_percent_of_strongest": 4, "kinetic_energy_and_motion": "O 90%"}, {"frequency_cm-1": 395, "symmetry": "E", "area_percent_of_strongest": 25, "kinetic_energy_and_motion": "O 96%"}, {"frequency_cm-1": 403, "symmetry": "E", "area_percent_of_strongest": 42, "kinetic_energy_and_motion": "O 98%"}, {"frequency_cm-1": 412, "symmetry": "A1", "area_percent_of_strongest": 19, "kinetic_energy_and_motion": "O 100%; stretches Ta–O"}, {"frequency_cm-1": 417, "symmetry": "E", "area_percent_of_strongest": 12, "kinetic_energy_and_motion": "O 98%"}, {"frequency_cm-1": 445, "symmetry": "E", "area_percent_of_strongest": 5, "kinetic_energy_and_motion": "O 98%"}, {"frequency_cm-1": 455, "symmetry": "E", "area_percent_of_strongest": 2, "kinetic_energy_and_motion": "O 98%"}, {"frequency_cm-1": 455, "symmetry": "A1", "area_percent_of_strongest": 2, "kinetic_energy_and_motion": "O 99%"}, {"frequency_cm-1": 466, "symmetry": "A1", "area_percent_of_strongest": 8, "kinetic_energy_and_motion": "O 99%"}, {"frequency_cm-1": 524, "symmetry": "A1", "area_percent_of_strongest": 5, "kinetic_energy_and_motion": "O 98%; stretches Ta–O"}, {"frequency_cm-1": 526, "symmetry": "E", "area_percent_of_strongest": 5, "kinetic_energy_and_motion": "O 98%; stretches Ta–O"}, {"frequency_cm-1": 574, "symmetry": "E", "area_percent_of_strongest": 7, "kinetic_energy_and_motion": "O 97%; stretches Ta–O"}, {"frequency_cm-1": 621, "symmetry": "A1", "area_percent_of_strongest": 85, "kinetic_energy_and_motion": "O 96%; stretches Ta–O"}, {"frequency_cm-1": 623, "symmetry": "E", "area_percent_of_strongest": 2, "kinetic_energy_and_motion": "O 97%; stretches Ta–O"}, {"frequency_cm-1": 636, "symmetry": "E", "area_percent_of_strongest": 13, "kinetic_energy_and_motion": "O 96%; stretches Ta–O"}, {"frequency_cm-1": 677, "symmetry": "A1", "area_percent_of_strongest": 100, "kinetic_energy_and_motion": "O 97%; stretches Ta–O"}, {"frequency_cm-1": 833, "symmetry": "E", "area_percent_of_strongest": 2, "kinetic_energy_and_motion": "O 97%; stretches Ta–O"}, {"frequency_cm-1": 841, "symmetry": "E", "area_percent_of_strongest": 2, "kinetic_energy_and_motion": "O 97%; stretches Ta–O"}, {"frequency_cm-1": 887, "symmetry": "A1", "area_percent_of_strongest": "<1", "kinetic_energy_and_motion": "O 99%; stretches Ta–O"}], "optical_modes_by_where_symmetry_allows_them": {"Raman": "12A1", "infrared": "14A2", "Raman and infrared": "26E"}, "mean_electronic_permittivity": 5.19}, "structure": {"cell": {"a": 8.702, "c": 4.572}, "sites": [["Zn", "1a", 0, 0, 0], ["Zn", "2d", "1/3", "2/3", 0.4902], ["Ta", "3e", 0.6371, 0, 0], ["Ta", "3f", 0.3027, 0, 0.5], ["O", "6g", 0.0995, 0.541, 0.7392], ["O", "6g", 0.111, 0.8786, 0.7624], ["O", "6g", 0.2105, 0.7805, 0.2557]], "relaxed_in": "r²SCAN", "starting_structure": "a calculated one from the Alexandria database"}, "ground_state": {"method": "r²SCAN", "program": "dft", "energy_above_hull_meV_per_atom": 17, "magnetic_order": "none"}, "notes_on_the_results": {"notes": ["The line at 621 cm⁻¹ is 85% as strong as the strongest, so a small error could make them change places.", "In the vibration at 677 cm⁻¹, with the largest move of an atom taken as 0.1 Å, the first-order changes of length include −0.06 to +0.09 Å for Ta–O (1.89 to 2.12 Å long, and changing most at 1.89) and −0.09 to −0.01 Å for Zn–O (2.06 to 2.10 Å long, and changing most at 2.06).", "For the three strongest lines, the sites with at least 15% of the kinetic energy are: O2 (61%) and O3 (23%) in the A1 line at 677 cm⁻¹; O3 (49%) and O1 (45%) in the A1 line at 621 cm⁻¹; Ta2 (47%) and Ta1 (45%) in the A1 line at 99 cm⁻¹. An element's sites are numbered in the structure's order.", "The remaining notes are on the crystal's structure and ground state.", "The crystal lies 17 meV per atom above another structure of this formula, a measured one (COD 2002311) in space group Pbcn."]}, "run_times": {"this_property": ["r²SCAN DFPT Γ-point phonons, permittivity and Born charges with their ground state (27 atoms, 36 k-points, further k-points of its own for the field's response): 83 s on 16 vCPUs (AMD EPYC).", "r²SCAN DFPT Raman tensors and χ⁽²⁾ with their ground state (27 atoms, 16 k-points, 45-point k-mesh for the density and further k-points of its own for the field's response): 77 s on 16 vCPUs (AMD EPYC).", "Together these used 43 vCPU-minutes."]}}